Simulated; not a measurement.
{"property": "core-level binding energies and their shifts (XPS)", "surface": "amorphous Al₂O₃ with 7.2 F per nm²", "species": "HF (hydrogen fluoride), after a reaction on the surface. It is split into F (bonded to the surface's Al) and H (bonded to the surface's O). Within the adsorbate 1 F–H bond opened. Within the slab 1 Al–F bond opened.", "series": ["Core levels of the products of the adsorption of the hydrides of C, N, O and F on amorphous Al₂O₃ with 7.2 F per nm², changing the element", "Core levels of the products of the adsorption of the hydrogen halides on amorphous Al₂O₃ with 7.2 F per nm², changing the halogen", "Core levels of the products of the adsorption of fluorinating gases on amorphous Al₂O₃ with 7.2 F per nm², changing the gas", "Core levels of the products of the adsorption of HF on amorphous Al₂O₃, changing how the surface is ended"], "slab": "The slab was cut from a glass that the learned potential PET-MAD-S 1.6 quenched from the melt, and that r²SCAN+rVV10 relaxed to zero stress. Its lower part is held, and carries three split water molecules. That potential placed the water, and annealed the slab, and r²SCAN+rVV10 then chose among several forms. The top's F atoms took the places of the hydroxyls from four split water molecules. Here its cell has 36 Al, 53 O, 9 F and 7 H in all, on 1.11 nm², which makes 0.90 of the added species per nm². This is one patch of 1.1 nm² of one glass, whose sites differ from each other and from other patches'. The clean face is metastable, as a rearranged form of a slab of 103 atoms lies about 1.2 eV lower in r²SCAN+rVV10.", "definition": "A binding energy is the energy that takes one electron out of that atom's core shell, with the other electrons relaxed and the nuclei held, as in the main line of an X-ray photoelectron spectrum (XPS). It counts from the clean face's vacuum level, with the substrate's own lines held where they are on the clean face, as spectra are aligned in practice. A measured spectrum counts from the sample's Fermi level, and so lies several eV lower, so it's the distances between the lines here, the substrate's included, that compare with one. A shift is this line less the other, so that a positive one is a higher binding energy. Its initial-state part is the change in the depth of the shell's Kohn–Sham level without a hole, and its final-state part is the rest, which is negative where the hole is better screened. Satellites, multiplets and vibrations are left out.", "method": "Plane-wave PAW DFT in VASP 6.6.1, in r²SCAN, HSE06 and PBEsol, all on that one structure, with a cutoff of 450 eV, real-space projectors, Gaussian smearing of 0.05 eV, the Γ point, and the Coulomb kernel cut off across the vacuum. The PAW files are Al_GW, O, F and H. Each energy is the difference of two self-consistent total energies, with and without the hole (ΔSCF). The hole is spherical and has no spin, and the rest of the core is frozen. The runs have no spin. The electron leaves the slab. Our own classical correction turns the thin slab, with a hole in every cell, into a thick solid with one hole. It treats the hole as a charge in a layered dielectric (after Komsa and Pasquarello, Phys. Rev. Lett. 110, 095505, 2013), whose permittivity is the slab's own answer to a field in r²SCAN. With a hole the bands' fillings are held, with few or no empty bands, so VASP's warnings of too few bands and of their order are expected. The energy is minimised until a step gains under 3 meV, or for at most 16 steps (twice, if those still gain over 30), in PBEsol from the ground state's orbitals, and then in each other functional from the last one's. That aims at the state which grows out of the ground state, though where the hole pulls an empty level down, electrons can drift into it. Charges are Bader's, from critic2, and count the hole's own. They're only a rough guide to a shift, since a hole makes its atom's basin swell, and the border between two atoms of one element moves easily. So a species' gain of Bader electrons overstates what the hole draws from the slab, most of all where its atom is bonded to the surface. A bond here is a distance within about 0.4 Å of the sum of two covalent radii.", "scale": "The calculation gives only differences, so each functional is made to match one measured line of each element, which no shift depends on: F 1s at 694.31 eV in HF gas (as given by Beach, 1985); Al 2p3/2 at 72.7 eV from the Fermi level in aluminium (as given by Preobrajenski et al., 2021), with HSE06 made to match r²SCAN on AlCl3 gas instead; O 1s at 539.9 eV in H2O gas (as given by Ozaki et al., 2016). ", "known_errors": "Our lab check was on OH, water and small molecules on oxides, half of them on TiO₂. r²SCAN missed 14 measured shifts between two lines of one element in one sample by 0.30 eV on average, or 11% of their mean size (HSE06 by 0.31 eV and PBEsol by 0.29 eV), and by 1.1 at most, and had the right sign in 14 of the 14 of 0.2 eV or more. It missed 4 distances between lines of unlike elements by 0.34 eV on average, or 0.16% (HSE06 by 0.26 eV and PBEsol by 0.53 eV), and by 0.5 at most. That met our own marks. It had no case like this one, with such a species on this sort of substrate, so these values' errors may be larger. The scale of Al is set in a metallic crystal, and carries over to other materials less well. On such scales r²SCAN's binding energies of gases were off from measurements by -0.1 to +0.1 eV for Sn, -1.2 to -0.3 eV for Ti, -1.1 to -0.3 eV for Cr, +0.3 to +0.4 eV for Fe and +0.2 to +0.9 eV for Co (at most 0.3%), and no other element was tested. A distance between such a line and another element's has that error too, and shifts between like compounds should be surer. On the molecules by which we chose the PAW files, r²SCAN's shifts differed on average from those of all-electron PySCF, whose whole core relaxes, by 0.03 eV for F (3%; 8 molecules; 0.01 eV in the final-state part alone), 0.15 eV for Al (6%; 6 molecules; 0.09 eV in the final-state part alone) and 0.03 eV for O (2%; 8 molecules; 0.05 eV in the final-state part alone). In tests on a few insulators and semiconductors, a line moved by 0.03 eV on average and 0.16 at most with the holes twice as far apart, at the same coverage (21 holes, in PBEsol); by 0.03 eV on average and 0.10 at most with a thicker slab (9 holes, in PBEsol); by 0.01 eV on average and 0.08 at most with a finer k-mesh (15 holes, in PBEsol); by 0.03 eV on average and 0.13 at most with a cutoff of 600 eV and exact projectors (9 holes, in r²SCAN). Between our thin slabs of one compound, the distance of the substrate's own lines from each other varies by up to about 0.4 eV (0.7 in SrTiO₃). No shift of a surface species from a free molecule was checked against measurements, and such a one also has the error of the face's vacuum level. The lines are for this coverage, and include the field of the species in the other cells. In three PBEsol tests outside metals, a quarter of the coverage moved a line by 0.14 to 0.37 eV, or 14 to 27% of the species' change to the vacuum level. A line also depends on its structure: bonds 0.02 Å shorter moved one molecule's Hf 4f by 0.22 eV.", "substrate": {"about": "Its own lines are of a hole on one atom near the clean slab's middle, which is only 5 Å under its outermost atoms, moved by their initial-state shifts to the mean of that element's atoms there.", "binding_energy_eV": {"Al 2p3/2": {"r²SCAN": 81.18, "HSE06": 81.2, "PBEsol": 80.92}, "O 1s": {"r²SCAN": 537.72, "HSE06": 537.72, "PBEsol": 537.74}}, "standard_deviation_of_those_atoms'_levels_in_r²SCAN_eV": {"Al": 0.41, "O": 0.36}, "electronic_permittivity_in_the_slab's_middle_in_r²SCAN": 2.7, "change_of_the_vacuum_level_from_the_clean_face's_in_r²SCAN_eV": -0.13}, "lines": [{"line": "F 1s", "atom": "F1", "which_is": "F, bonded to 3 Al of the surface", "atoms_like_it_with_itself": 1, "bond_lengths_ang": {"surface Al": [1.85, 1.86, 2.13]}, "height_over_the_clean_face's_outermost_heavy_atom_ang": -4.1, "binding_energy_eV": {"r²SCAN": 693.29, "HSE06": 693.2, "PBEsol": 693.18}, "shifts": [{"from": "free HF's F bonded to H", "eV": {"r²SCAN": -1.02, "HSE06": -1.11, "PBEsol": -1.13}, "initial-state_part_in_r²SCAN_eV": 1.92, "final-state_part_in_r²SCAN_eV": -2.94}], "in_r²SCAN": {"bader_charge_without_and_with_the_hole_e": [-0.91, -0.11], "species'_gain_of_bader_electrons_with_the_hole": 0.19, "correction_for_the_hole's_images_already_included_eV": 2.47}}, {"line": "Al 2p3/2", "atom": "Al2", "which_is": "surface Al bonded to 5 O, and to F of the species", "atoms_like_it_with_itself": 1, "bond_lengths_ang": {"O": [1.81, 1.85, 1.92, 1.97, 1.98], "species F": [1.86]}, "height_over_the_clean_face's_outermost_heavy_atom_ang": -5.5, "binding_energy_eV": {"r²SCAN": 81.21, "HSE06": 81.19, "PBEsol": 80.9}, "shifts": [{"from": "the substrate's own line", "eV": {"r²SCAN": 0.03, "HSE06": -0.01, "PBEsol": -0.02}, "initial-state_part_in_r²SCAN_eV": 0.05, "final-state_part_in_r²SCAN_eV": -0.02}], "in_r²SCAN": {"bader_charge_without_and_with_the_hole_e": [2.52, 2.99], "correction_for_the_hole's_images_already_included_eV": 2.41}}, {"line": "O 1s", "atom": "O3", "which_is": "surface O bonded to H and 2 Al", "atoms_like_it_with_itself": 1, "bond_lengths_ang": {"H": [0.98], "Al": [1.84, 1.84]}, "hydrogen_bonds": ["donated to F, 1.67 Å from the H"], "height_over_the_clean_face's_outermost_heavy_atom_ang": -2.0, "binding_energy_eV": {"r²SCAN": 539.63, "HSE06": 539.64, "PBEsol": 539.55}, "shifts": [{"from": "the substrate's own line", "eV": {"r²SCAN": 1.91, "HSE06": 1.92, "PBEsol": 1.81}, "initial-state_part_in_r²SCAN_eV": 0.99, "final-state_part_in_r²SCAN_eV": 0.92}], "in_r²SCAN": {"bader_charge_without_and_with_the_hole_e": [-1.51, -0.9], "correction_for_the_hole's_images_already_included_eV": 2.64}}, {"line": "Al 2p3/2", "atom": "Al4", "which_is": "surface Al bonded to 3 O and F, and to F of the species", "atoms_like_it_with_itself": 1, "bond_lengths_ang": {"O": [1.77, 1.79, 1.84], "F": [1.82], "species F": [1.85]}, "height_over_the_clean_face's_outermost_heavy_atom_ang": -3.0, "binding_energy_eV": {"r²SCAN": 81.57, "HSE06": 81.56, "PBEsol": 81.28}, "shifts": [{"from": "the substrate's own line", "eV": {"r²SCAN": 0.38, "HSE06": 0.36, "PBEsol": 0.36}, "initial-state_part_in_r²SCAN_eV": 0.02, "final-state_part_in_r²SCAN_eV": 0.36}], "in_r²SCAN": {"bader_charge_without_and_with_the_hole_e": [2.52, 3.02], "correction_for_the_hole's_images_already_included_eV": 2.55}}, {"line": "Al 2p3/2", "atom": "Al5", "which_is": "surface Al bonded to 4 O, and to F of the species", "atoms_like_it_with_itself": 1, "bond_lengths_ang": {"O": [1.76, 1.79, 1.84, 1.87], "species F": [2.13]}, "height_over_the_clean_face's_outermost_heavy_atom_ang": -3.0, "binding_energy_eV": {"r²SCAN": 81.88, "HSE06": 81.89, "PBEsol": 81.59}, "shifts": [{"from": "the substrate's own line", "eV": {"r²SCAN": 0.7, "HSE06": 0.69, "PBEsol": 0.67}, "initial-state_part_in_r²SCAN_eV": 0.47, "final-state_part_in_r²SCAN_eV": 0.23}], "in_r²SCAN": {"bader_charge_without_and_with_the_hole_e": [2.5, 2.96], "correction_for_the_hole's_images_already_included_eV": 2.54}}], "agreement_of_the_functionals": {"shifts_whose_sign_they_agree_on": 4, "shifts_whose_sign_they_disagree_on": 0, "other_shifts_within_0.1_eV_of_zero_in_one_or_more": 1, "their_mean_span": "0.07 eV, or 8% of the shifts' mean size"}, "clean_face's_top_atoms'_binding_energies_in_r²SCAN_eV": ["F bonded to 2 Al, 0.0 Å deep: 692.31", "F bonded to 2 Al, 1.3 Å deep: 693.33", "Al bonded to 2 F and 2 O, 1.0 Å deep: 81.18", "Al bonded to 2 F and 2 O, 2.4 Å deep: 81.94", "O bonded to 3 Al, 2.1 Å deep: 537.58", "O bonded to 3 Al, 2.3 Å deep: 538.76", "F bonded to Al, 0.5 Å deep: 690.53", "F bonded to Al, 1.5 Å deep: 691.86", "Al bonded to 2 F and 3 O, 1.5 Å deep: 81.08", "Al bonded to F and 4 O, 2.0 Å deep: 82.10", "Al bonded to 4 O and 2 F, 2.7 Å deep: 81.97", "Al bonded to 4 O, 2.9 Å deep: 80.53", "Al bonded to 4 O, 2.7 Å deep: 81.53"], "structure": {"about": "In Å, with z along the outward normal. The atoms with lines are numbered, and the rest of the species and the slab's nearest atoms follow.", "cell_ang": [[10.363, 0.0, 0.0], [-0.074, 10.699, 0.0], [0.0, 0.0, 22.0]], "atoms": ["F1 0.00 0.00 0.00", "Al2 0.44 1.16 -1.39", "O3 -0.74 -0.20 2.17", "Al4 0.10 -1.47 1.12", "Al5 -1.26 1.26 1.18", "H -1.37 -0.45 2.88", "O -2.97 1.57 1.45", "O -1.22 -2.41 0.42", "O -1.15 1.91 -0.49", "O 1.81 -1.38 0.62", "O 1.68 2.00 -0.38", "F 0.70 -2.84 2.15", "O -0.84 0.27 -2.37", "O -0.04 2.52 1.82", "O 0.53 2.84 -2.32", "O 1.56 0.38 -2.82", "F -2.84 -0.75 3.61", "Al 2.30 3.06 -1.81", "Al 2.23 -3.12 1.08", "F -3.09 -0.81 0.84", "Al 0.29 -0.61 -3.66", "O 0.99 -3.93 -0.29", "Al -0.71 4.18 1.72", "Al 1.67 2.17 1.35", "Al -1.59 3.49 -0.96", "Al -0.86 -4.07 -0.28", "F -2.42 4.00 2.17", "Al -4.34 0.45 0.67", "Al -3.88 3.14 1.36"]}, "run_times": ["the ground state of a slab in VASP, in PBEsol and then r²SCAN and then HSE06, with its answer to a field (105 atoms): 480 s on 16 vCPUs (AMD EPYC).", "a core hole of a slab in VASP, in PBEsol and then r²SCAN and then HSE06, 5 runs (105 atoms): 250 to 445 s each on 16 vCPUs (AMD EPYC, Intel Xeon)."]}